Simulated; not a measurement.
{"formula": "TaAu3Po4", "space_group": "P-43m", "property": "Bader charges", "method": {"name": "r²SCAN+rVV10, with Bader's analysis of the density", "program": "our DFT code", "known_error": "In our tests on over 100 crystals, our DFT code's and VASP's mean charges of an element differed by 0.01 e in the median, and by about 0.3 e at most, in perchlorates, where our DFT code's match a calculation with all the electrons."}, "notes": ["A Bader charge is not an oxidation state: in a salt it's usually smaller, and in an alloy it also counts how the atoms share the space.", "Our own script averages the atoms' charges, and gives any maximum of the density on a bond between two like atoms of a non-metal or metalloid to those atoms.", "The values leave out spin–orbit coupling.", "The remaining notes are on the crystal's structure and ground state.", "Nearly all the compounds of Po from which the hull is built are copies of like elements' compounds, so a missing competing phase is likelier than usual.", "The ground state's two gaps alone don't show whether spin–orbit coupling has inverted the bands.", "Without spin–orbit coupling, the gap in r²SCAN+rVV10 of a compound of Pb, Bi or Po can be far wider than the real one, as it is in PbTe and Bi₂Te₃.", "With spin–orbit coupling a gap in r²SCAN+rVV10 is usually too narrow, unless the bands are inverted, so it needn't be nearer the real one than the gap without."], "values": {"mean_charges_e": {"Ta": 1.34, "Au": -0.52, "Po": 0.06}, "mean_basin_volumes_Å3": {"Ta": 17.8, "Au": 28.1, "Po": 37.3}}, "structure": {"cell": {"a": 6.311}, "sites": [["Ta", "1a", 0, 0, 0], ["Au", "3d", 0.5, 0, 0], ["Po", "4e", 0.2598, 0.2598, 0.2598]], "relaxed_in": "r²SCAN+rVV10", "starting_structure": "a guess, made by putting other elements into another crystal's structure, with its cell estimated from like compounds, by learned potentials and a fit to DFT's volumes"}, "ground_state": {"method": "r²SCAN+rVV10", "program": "our DFT code", "energy_above_hull_meV_per_atom": 64, "magnetic_order": "none"}, "run_times": {"this_property": ["Our DFT code, r²SCAN+rVV10 single point with Bader charges (8 atoms, 256 k-points): 50 s on 4 vCPUs (Intel Xeon)."]}}